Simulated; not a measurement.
{"formula": "Ba2SnO4", "space_group": "I4/mmm", "property": "core-level shift in X-ray photoemission", "of": {"line": "O 1s", "reference": "IrO₂, in space group 136"}, "method": {"name": "r²SCAN without spin–orbit coupling, with a core electron taken out of one atom in a supercell of 56 atoms, and the valence electrons relaxed (ΔSCF). Our own script subtracts the reference crystal's result", "program": "VASP 6.6.1, with our DFT code and pydefect 0.10.1 for a charged supercell's images", "known_error": "In our tests on 16 lines of oxides with a gap, 11 shifts were 0.4 to 1.5 eV above the measured ones, by 1.1 on average, and the others, which were Ti's and those of the narrow-gap Bi₂O₂Se, were up to 0.8 below them."}, "notes": ["The hole leaves the supercell charged. The screening part includes a correction of +0.49 eV for its periodic images, with the electrons' permittivity of 4.0 to 4.1 that our DFT code gives in r²SCAN.", "Counted from the valence band's top, as the known error's measurements of such crystals are too, a shift tells as much of that top as of the atom's charge. Counted from the Fermi level, as most spectra are, the line would lie higher by up to that top's real distance from the conduction band. The top is r²SCAN's, whose error differs between kinds of state, so a small shift between two crystals with unlike tops may be the functional's.", "The sites of O are numbered as the structure lists them, and a value without a site is the mean over its atoms.", "A positive shift is a higher binding energy than the reference's. The initial-state part is from the level's depth in the ground state, and the screening part is positive where the hole is screened less well than in the reference. Satellites, vibrations and surfaces are left out.", "The level's depth is from the crystal's own cell, and the screening part from two runs of the supercell with the same settings, with the hole and without. There the hole's atom is a species of its own, and the others may have softer PAW files.", "The reference was calculated at its measured structure.", "The remaining notes are on the crystal's structure and ground state.", "The gap in r²SCAN is typically 20 to 30% too narrow, by our tests."], "values": {"binding_energy_from_the_valence_band_top_eV": 527.64, "binding_energy_shift_eV": -2.36, "initial_state_part_eV": -3.8, "screening_part_eV": 1.44, "binding_energy_from_the_valence_band_top_by_site_eV": {"O1": 527.94, "O2": 527.33}, "binding_energy_shift_by_site_eV": {"O1": -2.06, "O2": -2.67}, "initial_state_part_by_site_eV": {"O1": -3.62, "O2": -3.99}, "screening_part_by_site_eV": {"O1": 1.56, "O2": 1.31}, "counted_from": "the valence band's top", "reference_counted_from": "the Fermi level"}, "structure": {"cell": {"a": 4.158, "c": 13.315}, "sites": [["Ba", "4e", 0, 0, 0.3539], ["Sn", "2a", 0, 0, 0], ["O", "4c", 0, 0.5, 0], ["O", "4e", 0, 0, 0.1552]], "relaxed_in": "r²SCAN", "starting_structure": "a measured one from the Crystallography Open Database"}, "ground_state": {"method": "r²SCAN", "program": "our DFT code", "energy_above_hull_meV_per_atom": 0, "magnetic_order": "none"}, "run_times": {"this_property": ["Our DFT code, r²SCAN DFPT permittivity and Born charges with their ground state (7 atoms, 72 k-points, 72-point k-mesh for the density and further k-points of its own for the field's response): 16 s on 4 vCPUs (AMD EPYC).", "pydefect, image-charge correction: 2 s on 4 vCPUs (AMD EPYC).", "Its runs, timed or not, include those on its reference."]}}